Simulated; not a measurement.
{"formula": "Sc2Ir3Zn", "space_group": "P-3m1", "property": "orbital make-up of the electronic states", "method": {"name": "r²SCAN, with Löwdin's projections of the states", "program": "our DFT code", "known_error": "In our tests on 61 crystals, our DFT code and VASP agreed within 0.05 eV on a centre and 1 point on a share nine times in ten, but another choice of orbitals often changes a share by 10 to 60% of itself, and typically moves a centre by 0.1 eV, or by 0.3 for an early metal's d and 0.7 for a metal's p."}, "notes": ["Our DFT code projects the states on free atoms' orbitals, made orthogonal by Löwdin's method, and our own script averages over energy, so counts and shares are approximate.", "A shell's centre is the mean energy of the middle 80% of its filled states, over all its element's atoms, and its marks are the means around their 10% and 90% points. Its count includes its share of the bonds, so a formally empty shell has one too.", "In our tests against measurement (in arXiv:1505.05245 and arXiv:2007.11150), r²SCAN put the d states of Zn and Cd 1.6 to 3.2 eV too high.", "Energies are from the Fermi level, and states are counted down to −12 eV, or −17 for Sc 3d and Zn 3d. A shell may have gaps between its marks, so its centre is a mean and needn't be a level. Weight in a distant band can pull a mark far out, and the centre too.", "Densities of states are of both spins, and are converged to about 5%, except beside narrow peaks and in dips. Those at the Fermi level are averaged over about 0.1 eV, so beside a steep edge they take in its tail.", "The rest of the states lies in shells that aren't named, such as most elements' outer s, or in no orbital, as between the atoms. Most metals' empty p shells aren't projected on, so their neighbours' counts and shares take in part of that weight.", "The d shell of Sc is wide enough to take in part of the neighbours' states, so its weight in the filled states and at the Fermi level can be too high.", "These states are calculated without spin–orbit coupling, which would split Ir 5d."], "values": {"filled_shells": {"Sc 3d": {"electrons_per_atom": 1.9, "centre_eV": -2.8, "lower_mark_eV": -5.0, "upper_mark_eV": -0.8}, "Ir 5d": {"electrons_per_atom": 8.2, "centre_eV": -2.61, "lower_mark_eV": -4.4, "upper_mark_eV": -1.1}, "Zn 3d": {"electrons_per_atom": 10.0, "centre_eV": -6.91, "lower_mark_eV": -7.1, "upper_mark_eV": -6.2}}, "states_at_the_fermi_level_per_eV_per_atom": 0.3, "mean_states_per_eV_per_atom_in_ranges_from_the_fermi_level": {"−1.5 to 0 eV": 0.74, "−0.3 to 0 eV": 0.33, "0 to 0.3 eV": 0.3, "0 to 1.5 eV": 0.33}, "shares_at_the_fermi_level_percent": {"Ir 5d": 39, "Sc 3d": 27, "Zn 3d": 1, "the rest": 34}, "states_at_the_fermi_level_per_eV_per_atom_of_its_element": {"Sc 3d": 0.24, "Ir 5d": 0.23, "Zn 3d": 0.013}}, "structure": {"cell": {"a": 4.459, "c": 5.392}, "sites": [["Sc", "2d", "1/3", "2/3", 0.1796], ["Ir", "1a", 0, 0, 0], ["Ir", "2d", "1/3", "2/3", 0.67], ["Zn", "1b", 0, 0, 0.5]], "relaxed_in": "r²SCAN", "starting_structure": "a guess, made by putting other elements into another crystal's structure, and relaxing or resizing it with learned potentials"}, "ground_state": {"method": "r²SCAN", "program": "our DFT code", "energy_above_hull_meV_per_atom": 13, "magnetic_order": "none"}, "notes_on_the_results": {"notes": ["Within 1.5 eV of the Fermi level the density of states, per eV and atom and averaged over about 0.1 eV, is highest (1.56) at −1.45 eV. Within 1.5 eV of the Fermi level it is lowest (0.031) at +0.75 eV."]}, "run_times": {"this_property": ["Our DFT code, r²SCAN single point with density of states (6 atoms, 567 k-points, 3,468-point k-mesh for the density of states): 11 s on 16 vCPUs (AMD EPYC)."]}}